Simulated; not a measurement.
{"formula": "Sc6GaAs2", "space_group": "P-62m", "property": "a calculation that gave no result", "of": {"calculation": "magnetocrystalline anisotropy", "settings": {"functional": "r2SCAN", "self-consistent": false}}, "method": {"name": "magnetocrystalline anisotropy, for the crystal as relaxed in r²SCAN", "program": "dft"}, "notes": ["The remaining notes are on the crystal's structure and ground state.", "r²SCAN can give a metal moments that are too large, or that the real one lacks, and can choose the wrong order."], "structure": {"cell": {"a": 7.283, "c": 4.045}, "sites": [["Sc", "3f", 0.4126, 0, 0], ["Sc", "3g", 0.7493, 0, 0.5], ["Ga", "1a", 0, 0, 0], ["As", "2d", "1/3", "2/3", 0.5]], "relaxed_in": "r²SCAN", "starting_structure": "a calculated one from the Alexandria database"}, "ground_state": {"method": "r²SCAN", "program": "dft", "energy_above_hull_meV_per_atom": 21, "magnetic_order": "ferromagnetic"}, "notes_on_the_results": {"notes": ["The anisotropy is not settled, since the spins' response to spin–orbit coupling could not be solved."]}, "run_times": {"this_calculation": ["r²SCAN single point with force-theorem magnetic anisotropy, stopped by an error (9 atoms, 225 k-points, spin-polarised): 41 s on 16 vCPUs (AMD EPYC)."]}}